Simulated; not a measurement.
{"what": "The least recoil energy that knocks AlF off a surface, as in sputtering and in the ion step of plasma atomic layer etching", "surface": "a rearranged form of amorphous Al₂O₃ with OH, then modified (OH replaced by F: 4 in the cell, or 3.6 per nm²)", "kick": "It's given to the group AlF, led by its Al, with ligands that it shared with its neighbours, along the outward normal. All its atoms get the same velocity, whereas a real collision usually hits one. Of a recoil of the Al alone, only 59% would be the motion of the group as a whole, so its threshold could be quite different.", "series": "Other records change the material, its ending, the modifier, its coverage, the kicked atoms or the angle.", "method": "Born–Oppenheimer molecular dynamics in plane-wave PAW DFT, with r²SCAN in VASP, a cutoff of 400 eV and no dipole correction. It has Γ alone, Gaussian smearing of 0.08 eV, whose free energy it follows, and the PAW files Al, F, H and O.", "search": "The kicked atoms are given one common velocity, and the rest start still, at 0 K. Velocity Verlet moves them on VASP's forces, with no thermostat and a time step that keeps each move under about 0.1 Å. As bonds stretch, the electrons are solved again from spin-polarised starts, and a lower state is taken. A trial near the threshold then goes back to about where that state became the lower. The energy that it still gains is added to the outward motion of the kicked atoms and their ligands. A trial ends once the leading atom has turned back, or has come clear, with whatever it carries, by 2.5 Å more than the covalent radii's sum and at least 4 Å, or by 0.8 Å less once it's over the whole slab and pulled by under 0.2 eV/Å. One that does neither in 1.6 ps or 700 steps, or that nears the slab's next image, counts as not leaving. One that is clear counts as leaving if it has energy to spare. That is its kinetic energy along the normal, less the binding that remains and the numerical drift of the total energy, of which a hot molecule, or one with atoms that weren't kicked, is charged only its rise's share. The binding comes from the slab and the fragment calculated apart, each neutral and as it stands. Kicks are tried until one that takes it off and one that doesn't lie within 6%. That assumes that a stronger kick never does less, which can fail where the atom runs into others or can take them with it. Where that seemed likely, a weaker kick was tried too.", "limits": "This is one site and one direction, and counts only the first flight. What leaves is taken to be neutral, and the electrons stay in their lowest state that was found. Their total spin is free to change, which a real flight may be too quick for, and would then cost more. There are no vibrations, which would spread the threshold, and no spin–orbit coupling, which would lower it for a heavy open-shell atom. It isn't the ion energy at which sputtering begins, since an ion passes on only part of its energy, and that has to be turned outwards.", "check_against_measurements": "Three thresholds in r²SCAN were checked against electron-beam damage. A threshold's largest part is the energy to free an atom, which was checked by 24 elements' cohesive energies, without zero-point or spin–orbit terms. In r²SCAN those are a mean of 0.36 eV (6%) off, and the differences between elements 0.51 eV (25%), of which 94% have the right sign. The three thresholds meet the marks that were set beforehand, and those differences miss theirs, of 20%. Neither check has a surface of this sort, so it's unchecked.", "slab": "Al₃₆F₄H₁₀O₅₇, over 111 Å². The slab was cut from a glass that the learned potential PET-MAD-S 1.6 quenched from the melt, and that r²SCAN+rVV10 relaxed to zero stress. Its lower part is held, and carries three split water molecules. That potential placed the water, and annealed the slab, and r²SCAN+rVV10 then chose among several forms. This is one patch of 1.1 nm² of one glass, whose sites differ from each other and from other patches'. All that, and any count in its name, describes the surface as it was first made. A further search with nothing added, on learned potentials and then in DFT, found a rearranged form, which is the start here. Its energy against the first, in eV a cell, is -0.96 in r²SCAN+rVV10, -0.97 in RPBE and -1.06 in rev-vdW-DF2. Back bonds broken: 7 Al–O. New ones: 8 Al–O. It has 2 fewer OH and 1 more H₂O. Some H has gone into the slab, down to 3.7 Å under its top cation. A real surface needn't have this form. The modified layer is the lowest, in r²SCAN+rVV10 in our DFT code, of those that learned potentials proposed after 5,091 trial structures. A plasma leaves a layer that is less ordered, and often thicker. Its lattice is r²SCAN+rVV10's, from our DFT code. Its free atoms were relaxed in r²SCAN in VASP, to a largest force of 0.04 eV/Å.", "threshold_in_r²SCAN": {"eV": 28.1, "between_eV": [27.61, 28.56], "found": "as the middle of those two kicks, to within 1.7%", "the_Al_leaves_just_above_it_as": "AlF", "ratio_to_the_frozen_removal_energy": 2.04}, "the_kicked_atoms": {"about": "In r²SCAN, before the kick. Bonds are judged by distance, up to 1.25 times the covalent radii's sum, but none is counted between a compound's cations, and only one for an H on a non-metal. Bader's charges scatter by about 0.1 e between like atoms.", "kicked_mass_Da": 46.0, "depth_of_the_Al_under_the_highest_atom_Å": 2.39, "bonds_to_the_rest_Å": {"Al–O": [1.81, 1.82, 1.83, 1.86], "F–Al": [1.77]}, "bonds_within_the_group_Å": {"Al–F": [1.93]}, "Bader_charges_e": {"the_kicked_Al": 2.5, "the_whole_group": 1.62, "mean_of_the_atoms_that_hold_it": {"Al": 2.51, "O": -1.65}}, "the_slab's_gap_on_these_k_points_eV": 4.41}, "frozen_removal_energy": {"about": "The energy to take the kicked atoms far away with every atom frozen, theirs and the slab's, as single points on the r²SCAN structure. The slab and the free atoms are each neutral, and each the lowest that a few starting spins led to. The other methods start from r²SCAN's electronic states, and only rVV10 has long-range dispersion. Nothing relaxes, so it's more than a desorption energy.", "eV": {"r²SCAN": 13.76, "r²SCAN+rVV10": 14.0, "PBEsol": 13.04, "RPBE": 11.3, "HSE06": 13.73}, "the_methods": "agree that it costs energy", "spread_eV": 2.7, "spread_%_of_r²SCAN's": 19.6, "moments_in_r²SCAN_μB": {"free AlF": 0, "the slab that is left": 2.0}}, "trials_in_r²SCAN": [{"kick_eV": 19.56, "outcome": "the Al turned back", "after_fs": 97, "steps_calculated": 77, "highest_rise_of_the_group's_centre_Å": 3.35, "drift_of_the_total_energy_%_of_the_kick": 1.4}, {"kick_eV": 24.45, "outcome": "the Al turned back", "after_fs": 108, "steps_calculated": 91, "highest_rise_of_the_group's_centre_Å": 3.97, "gained_by_changes_of_spin_state_eV": 0.01, "drift_of_the_total_energy_%_of_the_kick": 1.4}, {"kick_eV": 26.69, "outcome": "the Al turned back", "after_fs": 187, "steps_calculated": 156, "highest_rise_of_the_group's_centre_Å": 4.47, "gained_by_changes_of_spin_state_eV": 0.04, "drift_of_the_total_energy_%_of_the_kick": 1.4}, {"kick_eV": 27.61, "outcome": "the Al turned back", "after_fs": 195, "steps_calculated": 177, "highest_rise_of_the_group's_centre_Å": 5.34, "gained_by_changes_of_spin_state_eV": 0.02, "drift_of_the_total_energy_%_of_the_kick": 0.5}, {"kick_eV": 28.56, "outcome": "AlF leaves", "after_fs": 88, "steps_calculated": 84, "highest_rise_of_the_group's_centre_Å": 5.53, "kinetic_energy_along_the_normal_eV": 3.75, "binding_that_remains_eV": 0.18, "spare_eV": 3.48, "gained_by_changes_of_spin_state_eV": 0.01, "drift_of_the_total_energy_%_of_the_kick": 0.4}, {"kick_eV": 30.56, "outcome": "AlF leaves", "after_fs": 69, "steps_calculated": 72, "highest_rise_of_the_group's_centre_Å": 5.24, "kinetic_energy_along_the_normal_eV": 7.46, "binding_that_remains_eV": 0.19, "spare_eV": 7.18, "gained_by_changes_of_spin_state_eV": 0.03, "drift_of_the_total_energy_%_of_the_kick": 0.4}], "the_slowest_flight_that_left": {"about": "In r²SCAN, after the kick of 28.56 eV. The rise, the kinetic energy and the pull are along the normal, for the centre of mass of the kicked atoms with any ligands that hung on them, less any that have broken away. Their moment is that within the PAW spheres, which hold only part of it.", "columns": ["fs", "rise_Å", "kinetic_energy_eV", "the_cell's_potential_energy_eV", "pull_back_eV_per_Å", "moment_μB"], "rows": [[4.98, 0.54, 26.48, 2.05, 6.27, 0.0], [10.23, 1.07, 23.06, 4.95, 6.24, 0.0], [14.8, 1.51, 20.35, 6.68, 6.26, 0.0], [20.57, 2.02, 17.08, 8.34, 6.58, 0.0], [27.42, 2.57, 13.43, 10.4, 6.67, 0.0], [34.05, 3.03, 10.36, 12.81, 6.42, 0.0], [42.89, 3.57, 7.24, 16.11, 4.92, 0.16], [51.81, 4.02, 5.47, 16.44, 3.09, 0.33], [63.55, 4.55, 4.11, 18.24, 0.99, 0.11], [74.8, 5.0, 3.87, 19.17, 0.32, 0.09], [87.94, 5.53, 3.75, 19.24, 0.15, 0.08]], "hardest_pull_eV_per_Å": 6.72, "at_a_rise_of_Å": 2.43, "as_AlF_comes_clear": {"angle_from_the_normal_deg": 19, "kinetic_energy_of_its_sideways_motion_eV": 0.43, "kinetic_energy_of_its_rotation_and_vibration_eV": 0.44, "kinetic_energy_of_the_slab_eV": 4.82, "largest_move_of_an_atom_of_the_slab_Å": 2.27}}, "tests_of_the_method": {"The frozen removal energy in r²SCAN on a shifted 2×2 mesh": {"eV": 13.76, "difference_eV": 0.0, "difference_%": 0.0}}, "structure": {"about": "In Å, with atoms counted from 0.", "cell": [[10.363, 0.0, 0.0], [-0.074, 10.699, 0.0], [0.0, 0.0, 24.5]], "symbols": ["Al", "Al", "O", "O", "O", "Al", "O", "Al", "O", "O", "O", "Al", "O", "O", "O", "Al", "O", "Al", "Al", "Al", "Al", "O", "O", "O", "O", "Al", "O", "O", "O", "Al", "O", "Al", "O", "Al", "Al", "O", "O", "O", "O", "Al", "O", "O", "Al", "O", "H", "H", "O", "H", "H", "O", "H", "H", "Al", "Al", "O", "O", "O", "O", "O", "Al", "O", "Al", "Al", "O", "O", "Al", "O", "Al", "Al", "Al", "O", "Al", "O", "O", "Al", "O", "Al", "Al", "O", "Al", "O", "Al", "Al", "Al", "Al", "Al", "O", "O", "O", "O", "O", "O", "O", "O", "O", "O", "H", "F", "F", "O", "H", "O", "O", "F", "F", "H", "H"], "positions": [[1.776, 5.05, 4.104], [1.059, 2.227, 4.485], [7.309, 9.059, 3.923], [9.895, 2.857, 3.856], [2.843, 6.349, 4.106], [8.641, 10.293, 4.097], [2.407, 3.369, 4.13], [9.449, 4.684, 4.081], [7.394, 1.112, 4.008], [9.609, 8.793, 4.656], [0.419, 4.942, 5.326], [3.141, 7.388, 5.432], [5.21, 2.731, 4.013], [3.776, 9.044, 5.201], [1.708, 0.529, 4.281], [8.071, 7.672, 4.858], [9.387, 0.712, 5.424], [8.473, 2.212, 4.85], [3.864, 3.176, 5.336], [5.698, 9.097, 4.78], [2.936, 10.63, 5.5], [1.593, 7.613, 6.329], [4.031, 1.361, 5.509], [7.882, 4.029, 4.639], [8.667, 6.339, 3.703], [10.305, 8.272, 6.16], [9.011, 7.104, 6.36], [6.329, 7.542, 5.528], [4.096, 6.629, 6.674], [0.954, 4.024, 6.782], [0.801, 2.328, 6.245], [0.226, 0.58, 6.739], [2.728, 4.054, 6.619], [5.694, 1.061, 4.626], [6.879, 4.149, 6.114], [1.936, 10.629, 6.955], [9.971, 9.604, 7.252], [5.972, 10.427, 5.972], [5.134, 4.168, 6.174], [5.875, 6.843, 7.183], [7.274, 5.504, 7.122], [7.605, 2.534, 6.503], [4.009, 4.947, 7.604], [0.467, 5.129, 2.828], [0.559, 4.656, 2.0], [9.216, 6.821, 3.071], [5.081, 10.394, 3.52], [5.632, 10.403, 2.731], [5.85, 3.325, 3.611], [9.748, 10.666, 2.761], [9.607, 0.713, 2.198], [1.074, 0.032, 3.696], [8.938, 5.984, 7.765], [1.738, 7.165, 8.041], [9.952, 4.467, 7.816], [5.202, 5.946, 8.608], [2.472, 5.67, 8.585], [9.742, 1.334, 8.162], [0.049, 7.03, 8.521], [5.996, 10.052, 7.669], [4.283, 3.529, 8.877], [10.155, 4.267, 9.602], [2.71, 10.268, 8.505], [8.614, 5.59, 9.601], [2.414, 8.559, 8.898], [9.134, 9.969, 8.779], [6.264, 8.373, 8.214], [7.994, 1.795, 8.059], [5.593, 3.096, 10.124], [0.446, 1.597, 9.623], [4.504, 10.477, 8.579], [5.021, 6.15, 10.292], [2.09, 11.656, 9.416], [7.211, 2.586, 9.451], [3.032, 2.536, 9.706], [8.648, 8.512, 9.711], [6.92, 8.481, 9.903], [2.578, 8.243, 10.686], [7.581, 0.06, 8.299], [8.057, 2.523, 11.15], [-0.693, 2.751, 10.433], [2.257, 5.229, 10.294], [4.745, -0.012, 10.433], [10.409, 9.754, 11.62], [9.904, 7.051, 10.304], [7.522, 5.64, 11.068], [10.946, 5.498, 10.636], [3.361, 6.592, 10.862], [3.659, -1.15, 11.073], [1.381, 3.257, 9.268], [4.47, 1.704, 10.516], [5.889, 4.723, 10.864], [6.385, 7.126, 10.831], [10.13, 10.637, 10.114], [0.832, 8.216, 11.086], [6.323, 10.007, 10.698], [7.021, 10.555, 11.155], [8.245, 0.899, 11.671], [6.395, 2.483, 11.763], [8.202, 4.179, 11.986], [9.085, 4.417, 12.307], [8.824, 6.732, 11.802], [2.878, 3.788, 11.164], [9.074, 9.228, 12.517], [11.418, 10.744, 12.501], [8.695, 7.531, 12.345], [3.458, 3.787, 11.933]], "held_atoms": [0, 1, 2, 3, 4, 5, 6, 7, 8, 9, 10, 11, 12, 13, 14, 15, 16, 17, 18, 19, 20, 21, 22, 23, 24, 25, 26, 27, 28, 29, 30, 31, 32, 33, 34, 35, 36, 37, 38, 39, 40, 41, 42, 43, 44, 45, 46, 47, 48, 49, 50, 51], "kicked_atoms": [68, 98], "direction_of_the_kick": [0, 0, 1], "moves_of_over_0.2_Å_by_the_end_of_the_trial_at_28.56_eV": {"O 56": [-0.04, 0.06, -0.2], "O 60": [-0.1, 0.26, 0.85], "Al 62": [0.29, 0.16, 0.16], "O 63": [0.11, -0.22, 0.23], "Al 68": [-0.49, -0.3, 5.57], "O 70": [0.19, 0.33, 0.22], "Al 71": [-0.02, -0.49, 0.23], "O 72": [0.19, 0.13, 0.39], "O 73": [0.46, -0.07, -0.09], "Al 74": [-0.14, 0.21, 0.24], "Al 76": [-0.07, -0.24, 0.01], "Al 79": [0.16, -0.1, -0.11], "O 80": [0.23, -0.04, 0.16], "Al 81": [0.1, -0.01, -0.24], "Al 82": [0.2, -0.03, 0.75], "Al 85": [0.0, -0.11, 0.46], "O 90": [0.65, -0.71, 2.05], "O 91": [0.02, 0.62, 1.35], "O 92": [0.11, -0.34, -0.13], "O 95": [0.08, -0.16, 0.14], "H 96": [0.13, -0.42, 0.25], "F 97": [-0.49, 0.41, 0.65], "F 98": [-1.46, 0.73, 5.48], "O 99": [0.04, -0.23, 0.17], "H 100": [0.04, -0.33, 0.22], "O 101": [0.08, -0.1, 0.19], "O 102": [-0.33, -0.05, 0.38], "H 105": [0.13, -0.11, 0.2], "H 106": [0.0, -0.21, -0.05]}}, "run_times": ["r²SCAN relaxation in VASP (107 atoms): 480 s on 32 vCPUs (AMD EPYC).", "single point in VASP (r²SCAN), 6 runs (105 to 107 atoms): 63 to 1,102 s each on 32 vCPUs (AMD EPYC, Intel Xeon).", "single points of a free atom or molecule in VASP, in several spin states (r²SCAN), 3 runs (2 atoms): 34 to 56 s each on 16 vCPUs (AMD EPYC, Intel Xeon).", "a leg of a r²SCAN trajectory in VASP, 15 runs (107 atoms): 127 to 5,197 s each on 32 vCPUs (AMD EPYC, Intel Xeon).", "single points in VASP (r²SCAN, r²SCAN+rVV10, PBEsol, RPBE), 2 runs (105 to 107 atoms): 117 to 343 s each on 32 vCPUs (AMD EPYC).", "single points of a free atom or molecule in VASP, in several spin states (r²SCAN, r²SCAN+rVV10, PBEsol, RPBE) (2 atoms): 71 s on 16 vCPUs (AMD EPYC).", "r²SCAN single point in VASP, with Bader's charges by critic2 (107 atoms): 113 s on 32 vCPUs (Intel Xeon).", "single points in VASP (r²SCAN, HSE06), 2 runs (105 to 107 atoms): 383 to 610 s each on 32 vCPUs (AMD EPYC, Intel Xeon).", "single points of a free atom or molecule in VASP, in several spin states (r²SCAN, HSE06) (2 atoms): 72 s on 16 vCPUs (AMD EPYC)."]}